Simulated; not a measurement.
{"formula": "C24H20CuN14O6", "space_group": "P-1", "property": "refractive index and optical absorption", "method": {"name": "r²SCAN+rVV10 by independent particles, moved to HSE06's gap, without excitons, local fields, phonons or spin–orbit coupling", "program": "dft", "known_error": "We have no test on magnets, and in our tests on 54 other crystals with direct gaps over 1.2 eV, it missed the refractive index measured below the gap by 3% on average."}, "notes": ["The onsets share the error of HSE06's gap. In our tests on nine magnetic oxides of copper, HSE06's gap was always wider than the measured one, by 1.4 eV on average.", "Coordinates of k are in the reciprocal axes of the conventional cell.", "The remaining notes are on the crystal's structure and ground state.", "Without a U, the gap in r²SCAN+rVV10 of a compound with moments on an open d shell can be several times too narrow.", "r²SCAN+rVV10 can choose the wrong magnetic order, or give one to a crystal that really has none."], "caution": "Some of these results are doubtful; see the notes after them.", "values": {"refractive_index_at_long_wavelengths": 1.8, "electronic_permittivity": 3.23, "refractive_index_at_589_nm": 1.84, "refractive_index_at_589_nm_by_polarisation": {"at 50° from c": 1.5, "at 37° from b": 1.91, "at 32° from a": 2.07}, "birefringence_at_long_wavelengths": 0.514, "birefringence_at_589_nm": 0.573, "abbe_number": 24, "onset_of_direct_absorption_at_1_per_μm_eV": 4.32, "onset_above_band_gap_eV": 0.79, "onset_of_direct_absorption_at_10_per_μm_eV": 4.76, "direct_absorption_at_589_nm_per_μm": 0, "efficiency_of_an_ideal_solar_cell_0.5_μm_thick_by_direct_absorption_percent": 0.1}, "structure": {"cell": {"a": 6.675, "b": 9.216, "c": 10.646, "alpha": 89.92, "beta": 98.58, "gamma": 105.1}, "sites": [["Cu", "1a", 0, 0, 0], ["C", "2i", 0.0207, 0.2114, 0.19], ["C", "2i", 0.2181, 0.271, 0.1449], ["C", "2i", 0.2501, 0.8474, 0.7116], ["C", "2i", 0.2538, 0.0704, 0.4264], ["C", "2i", 0.3048, 0.19, 0.5152], ["C", "2i", 0.3697, 0.3999, 0.1933], ["C", "2i", 0.4052, 0.8386, 0.6314], ["C", "2i", 0.4003, 0.0551, 0.3514], ["C", "2i", 0.4078, 0.6576, 0.9452], ["C", "2i", 0.4313, 0.2162, 0.0091], ["C", "2i", 0.4397, 0.5647, 0.852], ["C", "2i", 0.497, 0.7105, 0.4749], ["O", "2i", 0.0197, 0.2508, 0.7349], ["O", "2i", 0.0459, 0.5902, 0.1368], ["O", "2i", 0.1685, 0.8299, 0.1162], ["N", "2i", 0.0107, 0.3989, 0.3495], ["N", "2i", 0.0643, 0.7236, 0.1735], ["N", "2i", 0.0694, 0.7373, 0.72], ["N", "2i", 0.1007, 0.9225, 0.8539], ["N", "2i", 0.2482, 0.1807, 0.0532], ["N", "2i", 0.2674, 0.9605, 0.7929], ["N", "2i", 0.3533, 0.7233, 0.5455], ["H", "2i", -0.0089, 0.5173, 0.7146], ["H", "2i", 0.094, 0.6016, 0.5889], ["H", "2i", 0.1014, -0.0109, 0.413], ["H", "2i", 0.1959, 0.2074, 0.5759], ["H", "2i", 0.2628, 0.6332, 0.9848], ["H", "2i", 0.3175, 0.4652, 0.8151], ["H", "2i", 0.3366, 0.4684, 0.2653], ["H", "2i", 0.3637, 0.9661, 0.2788], ["H", "2i", 0.4487, 0.1417, 0.9352], ["H", "2i", 0.4509, 0.6148, 0.408]], "relaxed_in": "r²SCAN+rVV10", "starting_structure": "a measured one from the Crystallography Open Database"}, "ground_state": {"method": "r²SCAN+rVV10", "program": "dft", "energy_above_hull_meV_per_atom": 371, "magnetic_order": "ferromagnetic", "kind_of_order_is_decided_in_this_method": false}, "notes_on_the_results": {"notes": ["Every transition is moved up by 1.84 eV, which makes the least direct gap 3.59 eV, as in HSE06. The band gap in HSE06 is 3.53 eV, and without a phonon or the flip of a spin nothing is absorbed between the two.", "The transition across r²SCAN+rVV10's least direct gap, at the zone-boundary point k = (0.5, 0, 0), is forbidden or nearly so: its Kane energy 2|p|²/m is under 0.01 eV. The first transition at that point whose mean Kane energy is 1 eV or more lies 1.40 eV higher.", "Direct absorption that is under 1 per μm, but can still matter in a thick piece, begins at the least direct gap of 3.59 eV.", "Some polarisation reaches 1 per μm at 4.29 eV, and at 4.92 eV all of them do, a spread of 0.63 eV. The first polarisation lies at 34° from c and the last at 34° from c, 65° apart. In between, the strongest absorption falls back to 1.2 per μm, at 4.50 eV.", "Up to 11 eV, the mean ε₂, smoothed by 0.1 eV, has peaks of 4.5 at 5.4 eV, 3.2 at 6.2 eV, 4.1 at 7.6 eV and 0.91 at 9.8 eV.", "The shift exceeds the gap that it corrects, so the strength of the absorption near the edge is uncertain. Where that absorption is strong, the index is uncertain too, even at long wavelengths. In a magnet one shift for all transitions is crude, and those within an ion's own shell, which colour many such crystals, are missing. Local fields, which are strong in a molecule or a molecular ion, would lower the index most along its bonds, and can halve the birefringence, though they hardly changed a carbonate's.", "The remaining notes are on the crystal's structure and ground state.", "The magnetic order is undecided, since the lowest states are too close to rank with confidence."]}, "run_times": {"this_property": ["HSE06 single point with band energies (65 atoms, 12 k-points, bands at 6 k-points, spin-polarised): 1.9 min on 32 vCPUs (Intel Xeon).", "r²SCAN+rVV10 single point with independent-particle optics (65 atoms, 72 k-points, 275 bands, k·p interpolation between the k-points, spin-polarised): 3.4 min on 16 vCPUs (Intel Xeon).", "r²SCAN+rVV10 single point with independent-particle optics (65 atoms, 72 k-points, 1 k-point for the optics, 84 empty bands, spin-polarised): 5.0 min on 16 vCPUs (Intel Xeon).", "Together these used 3.2 vCPU-hours."]}}